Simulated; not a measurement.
{"formula": "Ti6MnBi2", "space_group": "P-62m", "property": "relaxed structure and formation energy", "method": {"name": "r²SCAN", "program": "dft", "known_error": "On magnetic metals in our tests, it missed measured formation enthalpies by 0.08 eV per atom and volumes by 2% on average. Its competing phases and elements may have used any of our builds. Put on one zero, their energies agreed within 0.13 meV per atom in nine of ten, but about one magnetic run in fifty ended in another state."}, "notes": ["A learned potential took the relaxation's first steps, and DFT finished it. No distortion of lower symmetry was looked for, except any that an order of spins or orbitals brings, so the crystal may be unstable against one.", "The values with spin–orbit coupling rest on a further run, with no atom moved and the spins started along c. All the others leave it out. In our tests on four compounds of Pb, formation energies lay 0.12 eV per atom below measured enthalpies on average without the coupling, and 0.03 below with it.", "The hull is built from a list of measured and predicted phases of these elements, in the same method. Most of those were relaxed by a learned potential and then loosely by DFT, which in a few left the potential's cell as it was.", "In our tests the cohesive energies of 22 transition metals missed by 0.4 eV per atom on average, and a compound carries its elements' errors in proportion.", "Without spin–orbit coupling, which lowers free atoms of Tl, Pb, Bi and Po, the cohesive energy is too high.", "The states at the Fermi level are averaged over about 0.1 eV.", "A label such as Ti1 counts that element's sites, in the structure's order.", "The formation energy is relative to ω-Ti (lower in r²SCAN than its usual form), antiferromagnetic δ-Mn (lower in r²SCAN than its usual form) and rhombohedral Bi.", "Our list of phases has no other structure of this formula, so none was compared.", "A non-collinear magnetic order, of which none was calculated, may be lower.", "r²SCAN can give a metal moments that are too large, or that the real one lacks, and can choose the wrong order."], "caution": "Some of these results are doubtful; see the notes after them.", "values": {"formation_energy_eV_per_atom": -0.153, "energy_above_hull_meV_per_atom": 77, "cohesive_energy_eV_per_atom": 4.14, "band_gap_eV": 0.0, "states_at_fermi_level_per_eV_per_atom": 0.64, "unenhanced_sommerfeld_coefficient_mJ_per_K2_per_mol_of_atoms": 1.51, "density_g_per_cm3": 7.52, "volume_Å3_per_atom": 18.66, "magnetic_order": "antiferromagnetic", "kind_of_order_is_decided_in_this_method": true, "net_moment_μB_per_formula_unit": 0.0, "formation_energy_with_spin_orbit_eV_per_atom": -0.131, "band_gap_with_spin_orbit_eV": 0.0, "states_at_fermi_level_with_spin_orbit_per_eV_per_atom": 0.65, "dimensions_of_bonding": 3, "is_polar": false, "nearest_neighbours_Å": {"Ti–Mn": 2.48, "Ti–Bi": 2.9}, "neighbours": {"Ti1": "1 Mn at 2.77 Å, 4 Bi at 2.92 Å and 6 Ti (4 at 3.01 and 2 at 3.39 Å)", "Ti2": "2 Mn at 2.48 Å (91° apart), 2 Bi at 2.90 Å and 8 Ti (2 at 2.99, 4 at 3.01 and 2 at 3.39 Å)", "Mn": "9 Ti (6 at 2.48 and 3 at 2.77 Å) [tricapped trigonal prism]", "Bi": "9 Ti (3 at 2.90 and 6 at 2.92 Å)"}, "shortest_distances_of_other_pairs_Å": {"Mn–Mn": 3.55, "Bi–Bi": 3.55}, "lowest_mixture_of_other_formulas": [{"formula": "Ti4MnBi2", "space_group": "I4/mcm", "share_of_atoms": 0.778, "formation_energy_eV_per_atom": -0.296, "structure_is_from": "the Materials Project"}, {"formula": "Ti", "share_of_atoms": 0.222}], "energy_above_that_mixture_meV_per_atom": 77}, "structure": {"cell": {"a": 7.391, "c": 3.549}, "sites": [["Ti", "3f", 0.3753, 0, 0], ["Ti", "3g", 0.7661, 0, 0.5], ["Mn", "1a", 0, 0, 0], ["Bi", "2d", "1/3", "2/3", 0.5]], "relaxed_in": "r²SCAN", "before_relaxation": {"source": "a calculated one from the Open Quantum Materials Database", "space_group": "P-62m", "cell": {"a": 7.479, "c": 3.419}, "sites": [["Ti", "3f", 0.3657, 0, 0], ["Ti", "3g", 0.7671, 0, 0.5], ["Mn", "1a", 0, 0, 0], ["Bi", "2d", "1/3", "2/3", 0.5]]}}, "notes_on_the_results": {"notes": ["The relaxed crystal is itself among the listed phases, one built by analogy with a form of Zr₆MnBi₂.", "In its magnetic order, a distortion shifts atoms by up to 0.01 Å, which is averaged out in the structure that is given."]}, "run_times": {"relaxation_and_ground_state": ["The learned potential PET-OMat, first guess at the structure, which DFT may not use (9 atoms): 11 s on 4 vCPUs (AMD EPYC).", "r²SCAN single point, 9 runs (9 atoms): from 13 s (63 k-points, spin-polarised) to 61 s (686 k-points, spin-polarised) on 4 vCPUs (AMD EPYC), summing to 4.8 min.", "r²SCAN single point, 10 runs (spin-polarised): from 21 s (18 atoms, 150 k-points, light settings) to 2.6 min (36 atoms, 144 k-points, light settings) on 16 vCPUs (AMD EPYC), summing to 7.7 min.", "r²SCAN relaxation, 2 runs (spin-polarised): 22 s (9 atoms, 275 k-points, 7 steps) and 48 s (18 atoms, 165 k-points, 6 steps) on 16 vCPUs (AMD EPYC).", "r²SCAN single point, 3 runs (9 atoms, spin-polarised, light settings): from 87 s (300 k-points) to 2.2 min (432 k-points) on 4 vCPUs (AMD EPYC), summing to 5.4 min.", "r²SCAN single point with band energies (18 atoms, 264 k-points, bands at 147 k-points, spin-polarised): 82 s on 16 vCPUs (AMD EPYC).", "r²SCAN single point with density of states (18 atoms, 64 k-points, 512-point k-mesh for the density of states, spin-polarised): 53 s on 16 vCPUs (AMD EPYC).", "r²SCAN+SOC single point with density of states (18 atoms, 64 k-points, 512-point k-mesh for the density of states): 1.8 min on 16 vCPUs (AMD EPYC).", "Together these used 4.1 vCPU-hours."]}}